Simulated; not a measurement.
{"formula": "Sr3Sc2(SeO3)6", "space_group": "R-3c", "property": "refractive index and optical absorption", "method": {"name": "r²SCAN by independent particles, moved to HSE06's gap, without excitons, local fields, phonons or spin–orbit coupling", "program": "dft", "known_error": "In our tests on 54 crystals with direct gaps over 1.2 eV, it missed the refractive index measured below the gap by 3% on average, while Abbe numbers were about a quarter too high, and absorption near the edge was often only half the measured."}, "notes": ["Local fields, which are strong in a molecule or a molecular ion, would lower the index most along its bonds, and can halve the birefringence.", "The remaining notes are on the crystal's structure and ground state.", "The gap in r²SCAN is typically 20 to 30% too narrow, by our tests."], "values": {"refractive_index_at_long_wavelengths": 1.8, "electronic_permittivity": 3.22, "refractive_index_at_589_nm": 1.82, "refractive_index_at_589_nm_by_polarisation": {"across c": 1.86, "along c": 1.75}, "birefringence_at_long_wavelengths": 0.109, "birefringence_at_589_nm": 0.117, "abbe_number": 39, "onset_of_direct_absorption_at_1_per_μm_eV": 5.55, "onset_above_band_gap_eV": 0.05, "onset_of_direct_absorption_at_10_per_μm_eV": 5.7, "direct_absorption_at_589_nm_per_μm": 0, "efficiency_of_an_ideal_solar_cell_0.5_μm_thick_by_direct_absorption_percent": 0.0}, "structure": {"cell": {"a": 8.906, "c": 40.398}, "sites": [["Sr", "18e", 0.4133, 0, 0.25], ["Sc", "6a", 0, 0, 0.25], ["Sc", "6b", 0, 0, 0], ["Se", "36f", 0.0063, 0.291, 0.8033], ["O", "36f", 0.0464, 0.2063, 0.0313], ["O", "36f", 0.0646, 0.2397, 0.3895], ["O", "36f", 0.102, 0.2198, 0.2188]], "relaxed_in": "r²SCAN", "starting_structure": "a guess, made by putting other elements into another crystal's structure, and relaxing or resizing it with learned potentials"}, "ground_state": {"method": "r²SCAN", "program": "dft", "energy_above_hull_meV_per_atom": 0, "magnetic_order": "none"}, "notes_on_the_results": {"notes": ["Every transition is moved up by 1.03 eV, which makes the least direct gap 5.50 eV, as in HSE06. That is also its band gap.", "The transition across r²SCAN's least direct gap, at Γ, is forbidden or nearly so: its Kane energy 2|p|²/m is under 0.01 eV. The first transition at that point whose mean Kane energy is 1 eV or more lies 0.82 eV higher.", "The polarisations' onsets lie close together: their spread, from where one reaches 1 per μm to where all do, is 0.01 eV.", "Up to 12 eV, the mean ε₂, smoothed by 0.1 eV, has a peak of 4.0 at 7.7 eV.", "The onsets share the error of HSE06's gap. In our tests on crystals other than halides to which it gave 4 to 6 eV, HSE06 missed 14 measured band gaps by 0.4 eV on average, nearly always too narrow, and 28 edges of absorption by as much, either way."]}, "run_times": {"this_property": ["HSE06 single point (58 atoms, 2×2×2 k-mesh): 27 s on 32 vCPUs (Intel Xeon).", "r²SCAN single point with independent-particle optics (58 atoms, 25 k-points, 495 bands, k·p interpolation between the k-points): 67 s on 16 vCPUs (AMD EPYC).", "r²SCAN single point with independent-particle optics (58 atoms, 25 k-points, 1 k-point for the optics, 155 empty bands): 31 s on 16 vCPUs (AMD EPYC).", "Together these used 41 vCPU-minutes."]}}